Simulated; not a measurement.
{"formula": "Ba2LaMoO6", "space_group": "C2/m", "property": "electric field gradients and quadrupole couplings", "method": {"name": "r²SCAN+U (U = 2.7 eV on Mo)", "program": "dft", "known_error": "In our tests on 74 crystals, none a known magnet or with a U, 83 quadrupole couplings lay typically 10% from the measured ones, but small ones can be far off, and in four salts with nearly degenerate d orbitals Fe's Mössbauer splittings were mostly 1.6 to 3 times too large."}, "notes": ["The gradients are for atoms at rest. Vzz is the tensor's principal value of largest size. A coupling is the size of eQVzz/h, for the isotope's tabulated quadrupole moment Q (Stone, IAEA, INDC(NDS)-0833, 2021). A site's number counts its element's sites in the structure's order.", "The gradients are those of the magnetic state, whose order, uneven filling of the orbitals or slight distortion can give a site a gradient or an asymmetry that the structure's symmetry forbids. Where it makes a site's atoms differ, the largest is given. An NQR line leaves out the hyperfine field of that order, which would split it.", "The remaining notes are on the crystal's structure and ground state.", "The gap in r²SCAN+U may be too narrow, but a U on Mo or W can also open a gap in a crystal that is really a metal.", "r²SCAN+U can choose the wrong magnetic order, or give one to a crystal that really has none.", "A U can give moments to a compound with one d electron that really has none, as it does the metal SrVO₃, and VO₂, whose ions really pair."], "caution": "Some of these results are doubtful; see the notes after them.", "structure": {"cell": {"a": 10.439, "b": 6.105, "c": 6.167, "beta": 125.55}, "sites": [["Ba", "4i", 0.2472, 0, 0.7378], ["La", "2a", 0, 0, 0], ["Mo", "2d", 0, 0.5, 0.5], ["O", "4i", 0.2807, 0, 0.213], ["O", "8j", 0.0383, 0.2667, 0.3104]], "relaxed_in": "r²SCAN+U (U = 2.7 eV on Mo)", "starting_structure": "a guess, made by putting other elements into another crystal's structure, and relaxing or resizing it with learned potentials"}, "values": {"sites": {"Ba": {"Vzz_1e21_V_per_m2": -3.52, "asymmetry": 0.3, "isotope": "137Ba", "quadrupole_coupling_size_MHz": 20.1, "highest_NQR_line_MHz": 10.2}, "La": {"Vzz_1e21_V_per_m2": -6.96, "asymmetry": 0.79, "Vzz_axis": "at 43° to its shortest bond (to O)", "isotope": "139La", "quadrupole_coupling_size_MHz": 34.7, "highest_NQR_line_MHz": 6.93}, "Mo": {"Vzz_1e21_V_per_m2": 5.77, "asymmetry": 0.14, "isotope": "95Mo", "quadrupole_coupling_size_MHz": 3.07, "highest_NQR_line_MHz": 0.917}, "O1": {"Vzz_1e21_V_per_m2": -1.04, "asymmetry": 0.87, "isotope": "17O", "quadrupole_coupling_size_MHz": 0.646, "highest_NQR_line_MHz": 0.175}, "O2": {"Vzz_1e21_V_per_m2": -1.81, "asymmetry": 0.92, "isotope": "17O", "quadrupole_coupling_size_MHz": 1.12, "highest_NQR_line_MHz": 0.301}}}, "ground_state": {"method": "r²SCAN+U", "program": "dft", "energy_above_hull_meV_per_atom": 16, "magnetic_order": "antiferromagnetic"}, "notes_on_the_results": {"notes": ["Where the asymmetry is near 1, Vzz's sign and axis say little.", "The remaining notes are on the crystal's structure and ground state.", "The crystal's relaxation began in space group P-1 with 10 atoms in the primitive cell, and ended within 0.03 Å of the higher symmetry of space group C2/m.", "The electrons with a U may settle in several states, and this is the lowest that a search found in this cell."]}, "run_times": {"this_property": ["r²SCAN+U single point with electric field gradients (20 atoms, 108 k-points, spin-polarised): 34 s on 16 vCPUs (AMD EPYC)."]}}